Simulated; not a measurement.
{"formula": "IrTeCl2", "space_group": "C2/m", "property": "band gap", "method": {"name": "HSE06, without phonons or spin–orbit coupling, but for the values that name the coupling", "program": "dft", "known_error": "We have no test on such crystals, and in our tests on nine compounds of Pd, Pt or Ir without moments, none an oxide, fluoride or chloride, HSE06 missed the measured gap by 0.3 eV on average, either way."}, "notes": ["In our tests on eight semiconductors of Ru or Ir, HSE06's gaps were 0.3 eV wider than measured on average, and r²SCAN's were the nearer in six.", "HSE06's band edges were sought on its k-mesh, at points where the ground state's bands lie at or near their edges, and where its own levels pointed to a narrower gap. So a place that symmetry doesn't fix is usually taken from those bands, and is only rough.", "The change that spin–orbit coupling makes to the gap is from HSE06 made self-consistent with it.", "Coordinates of k are in the reciprocal axes of the conventional cell."], "structure": {"cell": {"a": 6.253, "b": 11.485, "c": 5.279, "beta": 95.31}, "sites": [["Ir", "4g", 0, 0.1654, 0], ["Te", "4i", 0.1488, 0, 0.7343], ["Cl", "8j", 0.1634, 0.3241, 0.7586]], "relaxed_in": "r²SCAN", "starting_structure": "a guess, made by putting other elements into another crystal's structure, and relaxing or resizing it with learned potentials"}, "values": {"band_gap_eV": 1.86, "gap_type": "indirect", "valence_top_at": "zone-boundary point k = (0, 1, 0.5)", "conduction_bottom_at": "near k = (0.38, 0.04, 0.12)", "least_direct_gap_eV": 1.98, "least_direct_gap_at": "zone-boundary point k = (0, 1, 0.5)", "band_gap_with_spin_orbit_eV": 1.79, "least_direct_gap_with_spin_orbit_eV": 1.89}, "ground_state": {"method": "r²SCAN", "program": "dft", "energy_above_hull_meV_per_atom": 28, "band_gap_eV": 1.18, "band_gap_with_spin_orbit_eV": 1.13, "magnetic_order": "none"}, "run_times": {"this_property": ["HSE06 single point with band energies, 2 runs (8 atoms): 8 s (24 k-points, bands at 2 k-points) and 26 s (80 k-points, bands at 6 k-points) on 16 vCPUs.", "HSE06+SOC single point with band energies (8 atoms, 24 k-points, bands at 2 k-points): 91 s on 16 vCPUs (Intel Xeon).", "Together these used 33 vCPU-minutes."]}}